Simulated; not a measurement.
{"property": "core-level binding energies and their shifts (XPS)", "surface": "bare Si(100), with buckled dimers (p(2×2))", "species": "CoCp(CO)2 (dicarbonyl(cyclopentadienyl)cobalt), adsorbed whole. Its Co is bonded to 1 Si of the surface; 1 of its C is bonded to 1 Si of the surface. Within the adsorbate 1 Co–C bond opened.", "structure_from": "r²SCAN+rVV10 in our DFT code relaxed it, after a search with a learned potential. It's the lowest structure found in which the adsorbate stays whole, and its reactions, which may lead lower, weren't searched for. In that functional it lies at -2.10 eV from the clean slab and the free adsorbate.", "series": ["Core levels after adsorption of compounds of Co on bare Si(100), with buckled dimers (p(2×2)), changing the ligands", "Core levels after adsorption of CoCp(CO)2 on the bare (100) faces of group IV, changing the crystal", "Core levels after adsorption of CoCp(CO)2 on Si(100), changing how the surface is ended"], "slab": "The slab was cut from the bulk crystal, with 7 atomic layers and an H-capped back. The lowest 2 layers and their H are held. Here its cell has 56 Si, 21 H, Co, 7 C and 2 O in all, on 1.18 nm², which makes 0.85 of the added species per nm². The p(2×2) buckling stands in for the real face's closely related c(4×2).", "definition": "A binding energy is the energy that takes one electron out of that atom's core shell, with the other electrons relaxed and the nuclei held, as in the main line of an X-ray photoelectron spectrum (XPS). It counts from the clean face's vacuum level, with the substrate's own lines held where they are on the clean face, as spectra are aligned in practice. A measured spectrum counts from the sample's Fermi level, and so lies several eV lower, so it's the distances between the lines here, the substrate's included, that compare with one. A shift is this line less the other, so that a positive one is a higher binding energy. Its initial-state part is the change in the depth of the shell's Kohn–Sham level without a hole, and its final-state part is the rest, which is negative where the hole is better screened. Satellites, multiplets and vibrations are left out.", "method": "Plane-wave PAW DFT in VASP 6.6.1, in r²SCAN, HSE06 and PBEsol, all on that one structure, with a cutoff of 450 eV, real-space projectors, Gaussian smearing of 0.05 eV, a shifted 2×2 mesh, and the Coulomb kernel cut off across the vacuum. The PAW files are Si_GW, H, Co, C and O. Each energy is the difference of two self-consistent total energies, with and without the hole (ΔSCF). The hole is spherical and has no spin, and the rest of the core is frozen. The runs have no spin. The electron leaves the slab. Our own classical correction turns the thin slab, with a hole in every cell, into a thick solid with one hole. It treats the hole as a charge in a layered dielectric (after Komsa and Pasquarello, Phys. Rev. Lett. 110, 095505, 2013), whose permittivity is the slab's own answer to a field in r²SCAN. With a hole the bands' fillings are held, with few or no empty bands, so VASP's warnings of too few bands and of their order are expected. The energy is minimised until a step gains under 3 meV, or for at most 16 steps (twice, if those still gain over 30), in PBEsol from the ground state's orbitals, and then in each other functional from the last one's. That aims at the state which grows out of the ground state, though where the hole pulls an empty level down, electrons can drift into it. HSE06 took one point of that mesh, plus r²SCAN's change from there to the whole mesh. Charges are Bader's, from critic2, and count the hole's own. They're only a rough guide to a shift, since a hole makes its atom's basin swell, and the border between two atoms of one element moves easily. So a species' gain of Bader electrons overstates what the hole draws from the slab, most of all where its atom is bonded to the surface. A bond here is a distance within about 0.4 Å of the sum of two covalent radii.", "scale": "The calculation gives only differences, so each functional is made to match one measured line of each element, which no shift depends on: Co 2p3/2 at 778.06 eV from the Fermi level in CoTe₂ (as given by Shelke et al., 2025), with HSE06 made to match r²SCAN on CoCp(CO)2 gas instead; C 1s at 290.84 eV in CH4 gas (as given by Wang and Chong, 2025); O 1s at 539.9 eV in H2O gas (as given by Ozaki et al., 2016); Si 2p3/2 at 107.1 eV in SiH4 gas (our estimate from the 107.3 eV that Ozaki et al., 2016 give for Si 2p, which we take for the doublet's centre). ", "known_errors": "Our lab check was on bare and ended faces of Si, Ge, diamond and SiC, small organic molecules on Si and Ge, and bare III–V faces. r²SCAN missed 31 measured shifts between two lines of one element in one sample by 0.12 eV on average, or 25% of their mean size (HSE06 by 0.12 eV and PBEsol by 0.14 eV), and by 0.6 at most, and had the right sign in 24 of the 25 of 0.2 eV or more. It missed 6 distances between lines of unlike elements by 0.17 eV on average, or 0.06% (HSE06 by 0.16 eV and PBEsol by 0.24 eV), and by 0.3 at most. In a change of those from one species or surface to another it missed by 0.23 eV, or 25% of the changes' mean size. That met our own marks. It had no case like this one, with such a species on this sort of substrate, so these values' errors may be larger. A transition metal's own line in a compound is less sure: r²SCAN missed 6 measured shifts of Ti, Cr, Fe and Co between gases by 0.45 eV on average, or 18% (HSE06 by 0.30 eV). The scale of Co is set in a metallic crystal, and carries over to other materials less well. On such scales r²SCAN's binding energies of gases were off from measurements by -0.1 to +0.1 eV for Sn, -1.2 to -0.3 eV for Ti, -1.1 to -0.3 eV for Cr, +0.3 to +0.4 eV for Fe and +0.2 to +0.9 eV for Co (at most 0.3%), and no other element was tested. A distance between such a line and another element's has that error too, and shifts between like compounds should be surer. On the molecules by which we chose the PAW files, r²SCAN's shifts differed on average from those of all-electron PySCF, whose whole core relaxes, by 0.04 eV for Co (5%; 2 molecules; 0.17 eV in the final-state part alone), 0.05 eV for C (1%; 10 molecules; 0.03 eV in the final-state part alone), 0.03 eV for O (2%; 8 molecules; 0.05 eV in the final-state part alone) and 0.18 eV for Si (7%; 6 molecules; 0.11 eV in the final-state part alone). In tests on a few insulators and semiconductors, a line moved by 0.03 eV on average and 0.16 at most with the holes twice as far apart, at the same coverage (21 holes, in PBEsol); by 0.03 eV on average and 0.10 at most with a thicker slab (9 holes, in PBEsol); by 0.01 eV on average and 0.08 at most with a finer k-mesh (15 holes, in PBEsol); by 0.03 eV on average and 0.13 at most with a cutoff of 600 eV and exact projectors (9 holes, in r²SCAN). No shift of a surface species from a free molecule was checked against measurements, and such a one also has the error of the face's vacuum level. The lines are for this coverage, and include the field of the species in the other cells. In three PBEsol tests outside metals, a quarter of the coverage moved a line by 0.14 to 0.37 eV, or 14 to 27% of the species' change to the vacuum level. A line also depends on its structure: bonds 0.02 Å shorter moved one molecule's Hf 4f by 0.22 eV.", "doubts_on_the_structure": ["It counts as whole, but has 1 Co–C bond stretched by over 18%, and so has gone part of the way to a reaction."], "substrate": {"about": "Its own lines are of a hole on one atom near the clean slab's middle, which is only 4 Å under its outermost atoms, moved by their initial-state shifts to the mean of that element's atoms there.", "binding_energy_eV": {"Si 2p3/2": {"r²SCAN": 104.24, "HSE06": 104.29, "PBEsol": 104.34}}, "standard_deviation_of_those_atoms'_levels_in_r²SCAN_eV": {"Si": 0.17}, "electronic_permittivity_in_the_slab's_middle_in_r²SCAN": 12.5, "change_of_the_vacuum_level_from_the_clean_face's_in_r²SCAN_eV": -0.99}, "lines": [{"line": "Co 2p3/2", "atom": "Co1", "which_is": "Co in CoCp(CO)2, bonded to 6 C, and to Si of the surface", "atoms_like_it_with_itself": 1, "bond_lengths_ang": {"C": [1.75, 1.75, 2.02, 2.02, 2.08, 2.08], "surface Si": [2.32]}, "height_over_the_clean_face's_outermost_heavy_atom_ang": 2.1, "doubt": "Its energy was slow to settle, probably as electrons drifted into a level that the hole pulls down. So every functional's value may include some or all of that transfer, and a measured line may be split, or lie higher. ", "binding_energy_eV": {"r²SCAN": 786.14, "HSE06": 786.23, "PBEsol": 785.98}, "shifts": [{"from": "free CoCp(CO)2's Co bonded to 7 C", "eV": {"r²SCAN": -0.33, "HSE06": -0.25, "PBEsol": -0.45}, "initial-state_part_in_r²SCAN_eV": 1.73, "final-state_part_in_r²SCAN_eV": -2.06}], "in_r²SCAN": {"bader_charge_without_and_with_the_hole_e": [0.41, 0.29], "species'_gain_of_bader_electrons_with_the_hole": 0.4, "correction_for_the_hole's_images_already_included_eV": 2.74}}, {"line": "C 1s", "atom": "C2", "which_is": "C in CoCp(CO)2, bonded to H and 2 C, and to Si of the surface", "atoms_like_it_with_itself": 1, "bond_lengths_ang": {"H": [1.1], "C": [1.53, 1.53], "surface Si": [1.91]}, "height_over_the_clean_face's_outermost_heavy_atom_ang": 1.6, "binding_energy_eV": {"r²SCAN": 289.55, "HSE06": 289.56, "PBEsol": 289.61}, "shifts": [{"from": "free CoCp(CO)2's C bonded to H, 2 C and Co", "eV": {"r²SCAN": -1.36, "HSE06": -1.32, "PBEsol": -1.41}, "initial-state_part_in_r²SCAN_eV": 0.43, "final-state_part_in_r²SCAN_eV": -1.79}], "in_r²SCAN": {"bader_charge_without_and_with_the_hole_e": [-0.58, -1.29], "species'_gain_of_bader_electrons_with_the_hole": 0.36, "correction_for_the_hole's_images_already_included_eV": 2.72}}, {"line": "O 1s", "atom": "O3", "which_is": "O in CoCp(CO)2, bonded to C", "atoms_like_it_with_itself": 2, "bond_lengths_ang": {"C": [1.14]}, "height_over_the_clean_face's_outermost_heavy_atom_ang": 2.2, "doubt": "Its energy was slow to settle, probably as electrons drifted into a level that the hole pulls down. So every functional's value may include some or all of that transfer, and a measured line may be split, or lie higher. ", "binding_energy_eV": {"r²SCAN": 538.49, "HSE06": 538.6, "PBEsol": 538.45}, "shifts": [{"from": "free CoCp(CO)2's O bonded to C", "eV": {"r²SCAN": -0.53, "HSE06": -0.51, "PBEsol": -0.64}, "initial-state_part_in_r²SCAN_eV": 1.22, "final-state_part_in_r²SCAN_eV": -1.75}], "in_r²SCAN": {"bader_charge_without_and_with_the_hole_e": [-1.16, -0.69], "species'_gain_of_bader_electrons_with_the_hole": 0.37, "correction_for_the_hole's_images_already_included_eV": 2.8}}, {"line": "C 1s", "atom": "C4", "which_is": "C in CoCp(CO)2, bonded to O and Co", "atoms_like_it_with_itself": 2, "bond_lengths_ang": {"O": [1.14], "Co": [1.75]}, "height_over_the_clean_face's_outermost_heavy_atom_ang": 2.1, "doubt": "Its energy was slow to settle, probably as electrons drifted into a level that the hole pulls down. So every functional's value may include some or all of that transfer, and a measured line may be split, or lie higher. ", "binding_energy_eV": {"r²SCAN": 292.25, "HSE06": 292.67, "PBEsol": 292.21}, "shifts": [{"from": "free CoCp(CO)2's C bonded to O and Co", "eV": {"r²SCAN": -0.57, "HSE06": -0.55, "PBEsol": -0.66}, "initial-state_part_in_r²SCAN_eV": 1.26, "final-state_part_in_r²SCAN_eV": -1.83}], "in_r²SCAN": {"bader_charge_without_and_with_the_hole_e": [1.0, 0.36], "species'_gain_of_bader_electrons_with_the_hole": 0.41, "correction_for_the_hole's_images_already_included_eV": 2.78}}, {"line": "C 1s", "atom": "C5", "which_is": "C in CoCp(CO)2, bonded to H, 2 C and Co", "atoms_like_it_with_itself": 4, "bond_lengths_ang": {"H": [1.08], "C": [1.43, 1.53], "Co": [2.08]}, "height_over_the_clean_face's_outermost_heavy_atom_ang": 2.2, "doubt": "Its energy was slow to settle, probably as electrons drifted into a level that the hole pulls down. So every functional's value may include some or all of that transfer, and a measured line may be split, or lie higher. ", "binding_energy_eV": {"r²SCAN": 289.52, "HSE06": 289.54, "PBEsol": 289.63}, "shifts": [{"from": "free CoCp(CO)2's C bonded to H, 2 C and Co", "eV": {"r²SCAN": -1.38, "HSE06": -1.34, "PBEsol": -1.38}, "initial-state_part_in_r²SCAN_eV": 0.86, "final-state_part_in_r²SCAN_eV": -2.24}], "in_r²SCAN": {"bader_charge_without_and_with_the_hole_e": [-0.04, -1.13], "species'_gain_of_bader_electrons_with_the_hole": 0.4, "range_of_the_like_atoms'_initial-state_shifts_from_this_one_eV": [0.0, 0.22], "correction_for_the_hole's_images_already_included_eV": 2.76}}, {"line": "Si 2p3/2", "atom": "Si6", "which_is": "surface Si bonded to 3 Si, and to Co of the species", "atoms_like_it_with_itself": 1, "bond_lengths_ang": {"Si": [2.36, 2.36, 2.37], "species Co": [2.32]}, "height_over_the_clean_face's_outermost_heavy_atom_ang": -0.2, "binding_energy_eV": {"r²SCAN": 103.89, "HSE06": 103.96, "PBEsol": 104.07}, "shifts": [{"from": "the substrate's own line", "eV": {"r²SCAN": -0.36, "HSE06": -0.34, "PBEsol": -0.27}, "initial-state_part_in_r²SCAN_eV": -0.33, "final-state_part_in_r²SCAN_eV": -0.03}], "in_r²SCAN": {"bader_charge_without_and_with_the_hole_e": [0.23, -1.12], "correction_for_the_hole's_images_already_included_eV": 2.52}}, {"line": "Si 2p3/2", "atom": "Si7", "which_is": "surface Si bonded to 3 Si, and to C of the species", "atoms_like_it_with_itself": 1, "bond_lengths_ang": {"Si": [2.36, 2.36, 2.37], "species C": [1.91]}, "height_over_the_clean_face's_outermost_heavy_atom_ang": -0.3, "binding_energy_eV": {"r²SCAN": 104.43, "HSE06": 104.49, "PBEsol": 104.5}, "shifts": [{"from": "the substrate's own line", "eV": {"r²SCAN": 0.18, "HSE06": 0.19, "PBEsol": 0.16}, "initial-state_part_in_r²SCAN_eV": 0.04, "final-state_part_in_r²SCAN_eV": 0.14}], "in_r²SCAN": {"bader_charge_without_and_with_the_hole_e": [0.85, -0.69], "correction_for_the_hole's_images_already_included_eV": 2.48}}], "agreement_of_the_functionals": {"shifts_whose_sign_they_agree_on": 7, "shifts_whose_sign_they_disagree_on": 0, "their_mean_span": "0.10 eV, or 15% of the shifts' mean size"}, "clean_face's_top_atoms'_binding_energies_in_r²SCAN_eV": ["Si bonded to 3 Si, 0.0 Å deep: 103.74", "Si bonded to 4 Si, 1.5 Å deep: 104.27", "Si bonded to 3 Si, 0.7 Å deep: 104.46"], "structure": {"about": "In Å, with z along the outward normal. The atoms with lines are numbered, and the rest of the species and the slab's nearest atoms follow.", "cell_ang": [[10.872, 0.0, 0.0], [0.0, 10.872, 0.0], [0.0, 0.0, 24.0]], "atoms": ["Co1 0.00 0.00 0.00", "C2 1.85 -1.85 -0.45", "O3 -2.89 -0.01 0.08", "C4 -1.75 -0.02 0.07", "C5 2.03 -0.45 0.13", "Si6 0.09 -0.09 -2.32", "Si7 1.76 -1.76 -2.36", "C 1.39 -0.39 1.41", "C 0.39 -1.39 1.42", "C 0.45 -2.03 0.13", "H 2.82 0.23 -0.16", "H 1.59 0.32 2.20", "H -0.32 -1.59 2.20", "H -0.23 -2.82 -0.16", "H 2.59 -2.58 -0.07", "C 0.02 1.75 0.07", "O 0.01 2.89 0.08", "Si 1.11 1.66 -3.54", "Si 0.98 -3.64 -3.56", "Si 3.64 -0.98 -3.56", "Si -1.66 -1.11 -3.54", "Si 2.80 2.63 -2.15", "Si -2.63 -2.80 -2.15", "Si 4.39 1.10 -2.83", "Si -1.10 -4.39 -2.83", "Si -0.36 -2.34 -5.06", "Si 2.34 0.36 -5.06"]}, "run_times": ["the ground state of a slab in VASP, in PBEsol and then r²SCAN, with its answer to a field (87 atoms): 406 s on 16 vCPUs (AMD EPYC).", "the ground state of a slab in VASP, in PBEsol and then r²SCAN and then HSE06 (87 atoms): 504 s on 16 vCPUs (Intel Xeon).", "a core hole of a slab in VASP, in PBEsol and then r²SCAN, 7 runs (87 atoms): 252 to 450 s each on 16 vCPUs (AMD EPYC, Intel Xeon).", "a core hole of a slab in VASP, in PBEsol and then r²SCAN and then HSE06, 7 runs (87 atoms): 386 to 621 s each on 16 vCPUs (AMD EPYC, Intel Xeon)."]}